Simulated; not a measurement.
{"formula": "Ca3ScMg4", "space_group": "P4/mmm", "property": "relaxed structure and formation energy", "method": {"name": "r²SCAN", "program": "dft", "known_error": "On alloys and other crystals with few anions or none in our tests, it missed measured formation enthalpies by 0.05 eV per atom and volumes by 1.5% on average. Its competing phases and elements may have used any of our builds. Put on one zero, their energies agreed within 0.13 meV per atom in nine of ten, but about one magnetic run in fifty ended in another state."}, "notes": ["A learned potential took the relaxation's first steps, and DFT finished it. No distortion of lower symmetry was looked for, except any that an order of spins or orbitals brings, so the crystal may be unstable against one.", "The hull is built from a list of measured and predicted phases of these elements, in the same method. Most of those were relaxed by a learned potential and then loosely by DFT, which in a few left the potential's cell as it was.", "In our tests the cohesive energies of 22 transition metals missed by 0.4 eV per atom on average, and a compound carries its elements' errors in proportion.", "The states at the Fermi level are averaged over about 0.1 eV.", "A label such as Ca1 counts that element's sites, in the structure's order.", "The formation energy is relative to fcc Ca, hcp Sc (ferromagnetic in r²SCAN, unlike the real metal; the moments lower that metal by about 40 meV per Sc atom) and hcp Mg.", "Our list of phases has no other structure of this formula, so none was compared."], "caution": "Some of these results are doubtful; see the notes after them.", "structure": {"cell": {"a": 3.803, "c": 16.088}, "sites": [["Ca", "1a", 0, 0, 0], ["Ca", "2g", 0, 0, 0.2647], ["Sc", "1b", 0, 0, 0.5], ["Mg", "2h", 0.5, 0.5, 0.1316], ["Mg", "2h", 0.5, 0.5, 0.397]], "relaxed_in": "r²SCAN", "before_relaxation": {"source": "a calculated one from the Alexandria database", "space_group": "P4/mmm", "cell": {"a": 3.777, "c": 16.234}, "sites": [["Ca", "1a", 0, 0, 0], ["Ca", "2g", 0, 0, 0.2658], ["Sc", "1b", 0, 0, 0.5], ["Mg", "2h", 0.5, 0.5, 0.1323], ["Mg", "2h", 0.5, 0.5, 0.3971]]}}, "values": {"formation_energy_eV_per_atom": -0.054, "energy_above_hull_meV_per_atom": 44, "cohesive_energy_eV_per_atom": 2.19, "band_gap_eV": 0.0, "states_at_fermi_level_per_eV_per_atom": 0.78, "unenhanced_sommerfeld_coefficient_mJ_per_K2_per_mol_of_atoms": 1.83, "density_g_per_cm3": 1.87, "volume_Å3_per_atom": 29.09, "magnetic_order": "ferromagnetic", "kind_of_order_is_decided_in_this_method": false, "net_moment_μB_per_formula_unit": 0.26, "dimensions_of_bonding": 3, "is_polar": false, "nearest_neighbours_Å": {"Sc–Mg": 3.16, "Ca–Mg": 3.42}, "neighbours": {"Ca1": "8 Mg at 3.42 Å and 4 Ca at 3.80 Å", "Ca2": "8 Mg (4 at 3.43 and 4 at 3.44 Å), 1 Sc at 3.79 Å and 4 Ca at 3.80 Å", "Sc": "8 Mg at 3.16 Å, 2 Ca at 3.79 Å and 4 Sc at 3.80 Å", "Mg1": "8 Ca (4 at 3.42 and 4 at 3.44 Å)", "Mg2": "4 Sc at 3.16 Å, 1 Mg at 3.32 Å and 4 Ca at 3.43 Å"}, "lowest_mixture_of_other_formulas": [{"formula": "CaMg2", "space_group": "P6_3/mmc", "share_of_atoms": 0.75, "formation_energy_eV_per_atom": -0.131, "structure_is_from": "the Materials Project"}, {"formula": "Ca", "share_of_atoms": 0.125}, {"formula": "Sc", "share_of_atoms": 0.125}], "energy_above_that_mixture_meV_per_atom": 44}, "notes_on_the_results": {"notes": ["Another state ties with parallel spins, which are shown by convention.", "The magnetic order is undecided, since the lowest states are too close to rank with confidence. DFT often gives a metal weak moments that the real one lacks, so this one's may not be real."]}, "run_times": {"relaxation_and_ground_state": ["The learned potential PET-MAD, first guess at the structure, which DFT may not use (8 atoms): 11 s on 4 vCPUs (AMD EPYC).", "r²SCAN single point, 8 runs (8 atoms): from 10 s (243 k-points, light settings) to 35 s (392 k-points, spin-polarised) on 4 vCPUs (AMD EPYC), summing to 2.6 min.", "r²SCAN single point, 8 runs (spin-polarised): from 8 s (16 atoms, 100 k-points, light settings) to 26 s (16 atoms, 196 k-points) on 16 vCPUs (AMD EPYC), summing to 2.0 min.", "r²SCAN relaxation, 3 runs (8 atoms, 5 steps): from 14 s (392 k-points) to 21 s (507 k-points, spin-polarised) on 16 vCPUs (AMD EPYC), summing to 52 s.", "r²SCAN single point with band energies (8 atoms, 392 k-points, bands at 111 k-points, spin-polarised): 23 s on 16 vCPUs (AMD EPYC).", "Together these used 63 vCPU-minutes."]}}